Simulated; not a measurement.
{"formula": "NaO2", "space_group": "Pnnm", "property": "orbital make-up of the electronic states", "method": {"name": "r²SCAN, with Löwdin's projections of the states", "program": "our DFT code", "known_error": "In our tests on 61 crystals, our DFT code and VASP agreed within 0.05 eV on a centre and 1 point on a share nine times in ten, but another choice of orbitals often changes a share by 10 to 60% of itself, and typically moves a centre by 0.1 eV, or by 0.3 for an early metal's d and 0.7 for a metal's p."}, "notes": ["Our DFT code projects the states on free atoms' orbitals, made orthogonal by Löwdin's method, and our own script averages over energy, so counts and shares are approximate.", "A shell's centre is the mean energy of the middle 80% of its filled states, over all its element's atoms, and its marks are the means around their 10% and 90% points. Its count includes its share of the bonds, so a formally empty shell has one too.", "What a shell has below the lowest energy that is counted, as in the 2s bands of N, O and F, is left out, so its count can be short.", "Energies are from the valence-band top, and states are counted down to −12 eV. A shell may have gaps between its marks, so its centre is a mean and needn't be a level. Weight in a distant band can pull a mark far out, and the centre too.", "The shares of the highest filled and the lowest empty state are means over any states that are degenerate with them. Those within 0.3 eV can differ, since a flatter band nearby can outweigh that state.", "The rest of the states lies in shells that aren't named, such as most elements' outer s, or in no orbital, as between the atoms. Most metals' empty p shells aren't projected on, so their neighbours' counts and shares take in part of that weight.", "The remaining notes are on the crystal's structure and ground state.", "Where the moments lie on non-metals, the gap in r²SCAN can be far narrower than a hybrid functional's.", "r²SCAN can choose the wrong magnetic order, or give one to a crystal that really has none."], "structure": {"cell": {"a": 4.344, "b": 5.534, "c": 3.285}, "sites": [["Na", "2a", 0, 0, 0], ["O", "4g", 0.1119, 0.4177, 0]], "relaxed_in": "r²SCAN", "starting_structure": "a measured one from the Crystallography Open Database"}, "values": {"filled_shells": {"O 2p": {"electrons_per_atom": 4.3, "centre_eV": -4.44, "lower_mark_eV": -7.1, "upper_mark_eV": -0.3}}, "shares_within_0.3_eV_of_the_valence_band_top_percent": {"O 2p": 98, "the rest": 2}, "shares_within_0.3_eV_of_the_conduction_band_bottom_percent": {"O 2p": 97, "the rest": 3}, "shares_of_the_highest_filled_state_percent": {"O 2p": 99, "the rest": 1}, "shares_of_the_lowest_empty_state_percent": {"O 2p": 97, "the rest": 3}}, "ground_state": {"method": "r²SCAN", "program": "our DFT code", "energy_above_hull_meV_per_atom": 0, "magnetic_order": "antiferromagnetic"}, "run_times": {"this_property": ["Our DFT code, r²SCAN single point with density of states (12 atoms, 6×6×6 k-mesh, 1,210-point k-mesh for the density of states, spin-polarised): 27 s on 16 vCPUs (AMD EPYC)."]}}